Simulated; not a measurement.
{"formula": "BiCdSe2I", "space_group": "C2/m", "property": "infrared spectrum", "method": {"name": "r²SCAN+rVV10, from the harmonic vibrations at Γ and the Born charges, with the response to a field in r²SCAN", "program": "dft", "known_error": "In our tests of r²SCAN on 200 measured infrared and Raman lines of 41 crystals, half of the frequencies were within 1.6% and nine in ten within 7%, soft ones worst, but no intensity was compared with a measurement."}, "notes": ["By symmetry, the optical modes are 8Ag + 4Bg, seen in Raman spectra alone; and 5Au + 10Bu, seen in infrared spectra alone.", "Only a few kinds of bond are examined in naming a mode's motion, so it may also stretch others.", "The lines are at their harmonic, transverse frequencies. Stability away from Γ wasn't calculated. Intensities are areas, averaged over directions and for a mole of the formula as it's written. A relative one has the largest as 100, and is null where symmetry forbids the line. Brackets give the direction of the field that is absorbed. Only the main shares of the kinetic energy are given.", "The values leave out spin–orbit coupling.", "The remaining notes are on the crystal's structure and ground state.", "Without spin–orbit coupling, the gap in r²SCAN+rVV10 of a compound of Pb, Bi or Po can be far wider than the real one, as it is in PbTe and Bi₂Te₃.", "With spin–orbit coupling a gap in r²SCAN+rVV10 is usually too narrow, so it needn't be nearer the real one than the gap without."], "values": {"infrared_active_lines": 15, "strongest_line_cm-1": 81, "its_intensity_km_per_mol": 574, "total_intensity_km_per_mol": 1281, "highest_polar_longitudinal_frequency_cm-1": 198, "lines": [{"frequency_cm-1": 31, "symmetry": "Au (∥ b)", "relative_intensity": 7, "raman_active": false, "kinetic_energy": "I 40%, Cd 32%, Bi 25%"}, {"frequency_cm-1": 32, "symmetry": "Bg", "relative_intensity": null, "raman_active": true, "kinetic_energy": "Bi 91%"}, {"frequency_cm-1": 36, "symmetry": "Bu (⊥ b)", "relative_intensity": 6, "raman_active": false, "kinetic_energy": "I 59%, Cd 26%"}, {"frequency_cm-1": 52, "symmetry": "Ag", "relative_intensity": null, "raman_active": true, "kinetic_energy": "I 43%, Bi 38%, Se 19%"}, {"frequency_cm-1": 53, "symmetry": "Bu (⊥ b)", "relative_intensity": 2, "raman_active": false, "kinetic_energy": "Bi 44%, Cd 30%"}, {"frequency_cm-1": 57, "symmetry": "Bu (⊥ b)", "relative_intensity": 10, "raman_active": false, "kinetic_energy": "I 48%, Cd 41%"}, {"frequency_cm-1": 59, "symmetry": "Au (∥ b)", "relative_intensity": 0, "raman_active": false, "kinetic_energy": "Cd 75%, Bi 20%"}, {"frequency_cm-1": 64, "symmetry": "Ag", "relative_intensity": null, "raman_active": true, "kinetic_energy": "Bi 47%, I 46%"}, {"frequency_cm-1": 72, "symmetry": "Ag", "relative_intensity": null, "raman_active": true, "kinetic_energy": "Bi 74%, Se 18%"}, {"frequency_cm-1": 73, "symmetry": "Bg", "relative_intensity": null, "raman_active": true, "kinetic_energy": "I 99%"}, {"frequency_cm-1": 77, "symmetry": "Bu (⊥ b)", "relative_intensity": 2, "raman_active": false, "kinetic_energy": "Cd 83%", "motion": "stretches Cd–Se"}, {"frequency_cm-1": 81, "symmetry": "Au (∥ b)", "relative_intensity": 100, "raman_active": false, "kinetic_energy": "Se 69%, Bi 16%", "motion": "stretches Bi–Se and Cd–Se"}, {"frequency_cm-1": 93, "symmetry": "Bu (⊥ b)", "relative_intensity": 41, "raman_active": false, "kinetic_energy": "Se 53%, Cd 44%", "motion": "stretches Cd–Se"}, {"frequency_cm-1": 104, "symmetry": "Au (∥ b)", "relative_intensity": 3, "raman_active": false, "kinetic_energy": "Cd 57%, I 37%"}, {"frequency_cm-1": 105, "symmetry": "Ag", "relative_intensity": null, "raman_active": true, "kinetic_energy": "I 69%, Se 27%"}, {"frequency_cm-1": 107, "symmetry": "Bg", "relative_intensity": null, "raman_active": true, "kinetic_energy": "Se 99%", "motion": "stretches Bi–Se and Cd–Se"}, {"frequency_cm-1": 113, "symmetry": "Ag", "relative_intensity": null, "raman_active": true, "kinetic_energy": "Se 65%, I 31%"}, {"frequency_cm-1": 120, "symmetry": "Bu (⊥ b)", "relative_intensity": 16, "raman_active": false, "kinetic_energy": "Cd 68%, I 29%"}, {"frequency_cm-1": 135, "symmetry": "Bu (⊥ b)", "relative_intensity": 2, "raman_active": false, "kinetic_energy": "Cd 37%, Se 34%, Bi 29%", "motion": "stretches Bi–Se and Cd–Se"}, {"frequency_cm-1": 140, "symmetry": "Bg", "relative_intensity": null, "raman_active": true, "kinetic_energy": "Se 91%", "motion": "stretches Bi–Se"}, {"frequency_cm-1": 143, "symmetry": "Au (∥ b)", "relative_intensity": 4, "raman_active": false, "kinetic_energy": "Se 92%", "motion": "stretches Bi–Se"}, {"frequency_cm-1": 161, "symmetry": "Ag", "relative_intensity": null, "raman_active": true, "kinetic_energy": "Se 97%"}, {"frequency_cm-1": 164, "symmetry": "Bu (⊥ b)", "relative_intensity": 10, "raman_active": false, "kinetic_energy": "Se 82%", "motion": "stretches Bi–Se"}, {"frequency_cm-1": 174, "symmetry": "Ag", "relative_intensity": null, "raman_active": true, "kinetic_energy": "Se 86%", "motion": "stretches Bi–Se and Cd–Se"}, {"frequency_cm-1": 181, "symmetry": "Bu (⊥ b)", "relative_intensity": 20, "raman_active": false, "kinetic_energy": "Se 66%, Cd 26%", "motion": "stretches Cd–Se"}, {"frequency_cm-1": 186, "symmetry": "Ag", "relative_intensity": null, "raman_active": true, "kinetic_energy": "Se 82%, Bi 18%", "motion": "stretches Bi–Se"}, {"frequency_cm-1": 193, "symmetry": "Bu (⊥ b)", "relative_intensity": 1, "raman_active": false, "kinetic_energy": "Se 79%, Bi 16%", "motion": "stretches Bi–Se"}]}, "structure": {"cell": {"a": 13.636, "b": 4.193, "c": 10.19, "beta": 91.44}, "sites": [["Bi", "4i", 0.2846, 0, 0.1874], ["Cd", "2a", 0, 0, 0], ["Cd", "2c", 0, 0, 0.5], ["Se", "4i", 0.0795, 0, 0.7582], ["Se", "4i", 0.3578, 0, 0.9419], ["I", "4i", 0.3602, 0, 0.5754]], "relaxed_in": "r²SCAN+rVV10", "starting_structure": "a calculated one from the Materials Project"}, "ground_state": {"method": "r²SCAN+rVV10", "program": "dft", "energy_above_hull_meV_per_atom": 3, "magnetic_order": "none"}, "notes_on_the_results": {"notes": ["The Born charges, as means over directions and each element's atoms, are 4.25 for Bi, 3.18 for Cd, −2.74 for Se and −1.95 for I. A line's dipole needn't follow from the mean Born charges, since their principal values run from 2.72 to 6.38 for Bi, from 1.56 to 4.44 for Cd, from −3.86 to −1.62 for Se and from −2.43 to −1.44 for I."]}, "run_times": {"this_property": ["r²SCAN+rVV10 finite-difference Γ-point phonons with their ground state (10 atoms, 60 k-points): 2.2 min on 16 vCPUs (Intel Xeon).", "r²SCAN DFPT permittivity and Born charges with their ground state (10 atoms, 60 k-points, further k-points of its own for the field's response): 86 s on 16 vCPUs (AMD EPYC).", "Together these used 58 vCPU-minutes."]}}